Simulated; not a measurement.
{"formula": "GdYAg2Se4", "space_group": "Cmm2", "property": "Mössbauer parameters", "of": {"nucleus": "155Gd"}, "method": {"name": "r²SCAN", "program": "dft", "known_error": "In our tests its isomer shifts missed 17 measured ones by 0.02 mm/s on average, of a range of 0.7."}, "notes": ["The parameters are for atoms at rest. Velocities are for the γ ray of 86.5 keV. The coupling is eQVzz, for the ground level's tabulated quadrupole moment Q of +1270 mb (Stone, IAEA, INDC(NDS)-0833, 2021).", "The isomer shift is against a source in SmPd₃, from the density at the nucleus by a straight line that is fitted to the measured shifts of 17 sites. Thirteen of those sites are in closely related silicides, and none is in an oxide. In our tests on three metals, Vzz was 0.4 to 1.6 times the measured one.", "Spin–orbit coupling is left out, which can move the gradients at and beside Gd. In our tests it moved some heavy elements' by next to nothing, and Bi's in Bi₂Se₃ by over half.", "The gradients are those of the magnetic state, whose order, uneven filling of the orbitals or slight distortion can give a site a gradient or an asymmetry that the structure's symmetry forbids.", "The remaining notes are on the crystal's structure and ground state.", "The gap in r²SCAN is typically 20 to 30% too narrow, by our tests.", "r²SCAN can choose the wrong magnetic order, or give one to a crystal that really has none."], "values": {"sites": {"Gd": {"isomer_shift_mm_per_s": 0.54, "quadrupole_coupling_mm_per_s": -0.28, "Vzz_1e21_V_per_m2": -0.64, "asymmetry": 0.23, "Vzz_axis": "along c"}}}, "structure": {"cell": {"a": 9.615, "b": 9.62, "c": 4.306}, "sites": [["Ag", "4c", 0.25, 0.25, 0], ["Gd", "2a", 0, 0, 0.2169], ["Y", "2b", 0, 0.5, 0.7796], ["Se", "4d", 0.2031, 0, 0.7244], ["Se", "4e", 0, 0.2999, 0.2716]], "relaxed_in": "r²SCAN", "starting_structure": "a calculated one from the Open Quantum Materials Database"}, "ground_state": {"method": "r²SCAN", "program": "dft", "energy_above_hull_meV_per_atom": 0, "magnetic_order": "antiferromagnetic"}, "notes_on_the_results": {"notes": ["No hyperfine field is given, since in our tests at Eu and Gd its contact part was 3 to 8 times the whole measured field."]}, "run_times": {"this_property": ["r²SCAN single point with electric field gradients (16 atoms, 96 k-points, spin-polarised): 26 s on 16 vCPUs (AMD EPYC)."]}}